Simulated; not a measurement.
{"material": "amorphous Y₀.₇Ga₀.₃O₀.₉₁N₀.₃₉ on 4H-SiC", "family": "amorphous insulators on GaN and silicon carbide", "design": {"channel": "4H-SiC", "host": "Y", "guest": "Ga", "share": 0.3, "nitrogen": 0.3}, "what": "one cell of amorphous Y₀.₇Ga₀.₃O₀.₉₁N₀.₃₉", "formula": "Ga14Y32N18O42", "method": "Quenched from the melt with the learned potential PET-MAD, which also gave the vibrations, and relaxed with its cell in r²SCAN (our DFT code). The gap with vibrations is from one snapshot, so its difference from the gap at rest is noisy. A gap is at Γ. It passes over one filled level for every 20 anions, and up to as many empty ones that are spread over fewer than ten atoms. The optical permittivity is from r²SCAN in VASP.", "check_against_measurements": {"summary": "Barriers for holes were compared with 18 photoemission values from three groups, mostly of simple oxides on GaN. A change of insulator within one group's values was 0.63 eV off, against 1.03 eV for predicting no change, but among the metal oxides alone it was hardly better than predicting no change. Barriers for electrons failed the same check (1.6 eV off, no better than no change), and oxynitrides, the interface's own dipole and the other properties are unchecked.", "properties": {"barrier for holes": {"bar": "missed, with an error in a change of 0.63 eV, where 0.5 was allowed and predicting no change gives 1.03", "least_change_taken_as_resolved": "0.65 eV"}}, "failed": {"barrier for electrons": "an error in a change of 1.63 eV, against a bar of 0.50 and 1.60 for predicting no change"}}, "known_limit": "Against 12 measured cases on GaN and SiC, ten of this method's conduction edges were within about 0.8 eV, as often high as low. MgO's was about 3 eV too low, and that of an oxide of Al and Ti 1.5 eV too high. So a change in the barrier for electrons between insulators was no better than predicting none.", "caveats": ["By our own rule, a cell is partly crystallised if its cations' strongest Bragg peak is over half a perfect crystal's. Glassy ones have 0.15 to 0.4 of it, and some lie between.", "The hybrid's gaps of these glasses can miss those of real films by about 2 eV either way. Silica's is 9.9 eV against a measured 8.9 (Afanas'ev and Stesmans, 2000), and MgO's barriers on GaN are 2.3 eV for holes and 0.1 for electrons, against a measured 1.2 and 2.8 (Supardan and colleagues, 2019)."], "quench_ps": 14.4, "partly_crystallised": false, "density_g_cm3": 5.097, "optical_permittivity_zz": 4.416, "gap_ev": {"r2scan": 2.785, "hse06": 3.574, "dielectric_dependent_pbe0": 4.116, "dielectric_dependent_pbe0_with_vibrations": 3.944}, "cations": {"Ga": {"anions_around": 4.0, "median_bond_angstrom": 1.91}, "Y": {"anions_around": 6.031, "median_bond_angstrom": 2.32}}, "largest_force_left_ev_angstrom": 0.019, "structure_from_learned_potential": {"lattice_angstrom": [[11.565, 0.0, 0.0], [0.0, 11.565, 0.0], [0.0, 0.0, 11.565]], "sites_fractional": [["O", 0.387, 0.5127, 0.1581], ["Ga", 0.6993, 0.8701, 0.3571], ["Y", 0.9506, 0.7707, 0.9443], ["Y", 0.6187, 0.4122, 0.5524], ["Ga", 0.9088, 0.4, 0.5894], ["Ga", 0.8915, 0.4737, 0.8789], ["O", 0.4875, 0.282, 0.1118], ["O", 0.9761, 0.8674, 0.7854], ["O", 0.3095, 0.1381, 0.1118], ["N", 0.2115, 0.6665, 0.6021], ["O", 0.6461, 0.1898, 0.9186], ["O", 0.8524, 0.9217, 0.0134], ["Y", 0.5704, 0.3776, 0.2688], ["Y", 0.2108, 0.0663, 0.2605], ["N", 0.117, 0.731, 0.0489], ["Y", 0.0519, 0.0302, 0.8099], ["Ga", 0.8271, 0.3389, 0.1459], ["Y", 0.274, 0.332, 0.4968], ["Ga", 0.9888, 0.1463, 0.5511], ["Ga", 0.1499, 0.8133, 0.5971], ["O", 0.8051, 0.7595, 0.4092], ["O", 0.7847, 0.5103, 0.5925], ["O", 0.1821, 0.4179, 0.3552], ["N", 0.2865, 0.859, 0.2142], ["N", 0.6124, 0.2513, 0.4269], ["Ga", 0.5588, 0.6524, 0.4097], ["Y", 0.0166, 0.305, 0.3243], ["N", 0.913, 0.3612, 0.9996], ["O", 0.7066, 0.7582, 0.8968], ["Y", 0.7579, 0.6663, 0.7258], ["N", 0.0506, 0.6917, 0.3058], ["O", 0.6034, 0.6641, 0.0917], ["Y", 0.0089, 0.5723, 0.1553], ["O", 0.2073, 0.5337, 0.837], ["O", 0.3727, 0.0591, 0.373], ["Y", 0.4387, 0.6882, 0.1948], ["N", 0.5639, 0.7951, 0.3116], ["Y", 0.2437, 0.0553, 0.5536], ["Y", 0.3812, 0.9117, 0.7627], ["N", 0.7553, 0.8504, 0.6894], ["O", 0.8507, 0.6606, 0.0794], ["Y", 0.7242, 0.954, 0.8568], ["N", 0.8525, 0.2038, 0.2321], ["Y", 0.3277, 0.3954, 0.7915], ["Y", 0.0839, 0.5618, 0.6985], ["O", 0.8681, 0.0848, 0.8131], ["O", 0.3939, 0.3084, 0.3491], ["O", 0.4591, 0.7481, 0.757], ["N", 0.6894, 0.419, 0.1185], ["Y", 0.8023, 0.25, 0.8299], ["Y", 0.9324, 0.051, 0.1366], ["O", 0.4296, 0.4409, 0.6223], ["O", 0.381, 0.7352, 0.0083], ["O", 0.9314, 0.6193, 0.8193], ["O", 0.908, 0.4555, 0.2653], ["O", 0.6729, 0.2951, 0.6972], ["Y", 0.8368, 0.5751, 0.4092], ["Y", 0.2956, 0.3507, 0.1884], ["O", 0.5567, 0.999, 0.7506], ["Ga", 0.4699, 0.177, 0.4213], ["Y", 0.3766, 0.8634, 0.3922], ["O", 0.9937, 0.7803, 0.5699], ["O", 0.1859, 0.389, 0.6578], ["O", 0.7229, 0.5117, 0.8898], ["Y", 0.4903, 0.1115, 0.0148], ["N", 0.9049, 0.2715, 0.4903], ["O", 0.0058, 0.5163, 0.5175], ["O", 0.1982, 0.9279, 0.705], ["O", 0.3901, 0.1876, 0.5763], ["O", 0.0925, 0.2101, 0.1633], ["O", 0.8033, 0.942, 0.2542], ["Ga", 0.2259, 0.1324, 0.9753], ["Y", 0.7083, 0.8321, 0.1069], ["Y", 0.5308, 0.674, 0.912], ["Y", 0.7716, 0.1377, 0.4037], ["O", 0.4445, 0.504, 0.9022], ["N", 0.1581, 0.2576, 0.8985], ["O", 0.4331, 0.2518, 0.8604], ["Y", 0.2563, 0.8752, 0.0274], ["N", 0.9131, 0.0104, 0.5153], ["N", 0.644, 0.5179, 0.3832], ["O", 0.0556, 0.9492, 0.2376], ["O", 0.1112, 0.0135, 0.9926], ["N", 0.1498, 0.4503, 0.0975], ["Y", 0.5971, 0.8789, 0.595], ["Ga", 0.0742, 0.3259, 0.0275], ["Ga", 0.7266, 0.5618, 0.059], ["Y", 0.4009, 0.6333, 0.6086], ["N", 0.949, 0.3795, 0.7491], ["O", 0.4021, 0.918, 0.5762], ["O", 0.596, 0.9524, 0.0206], ["O", 0.6539, 0.9881, 0.4551], ["N", 0.1029, 0.1515, 0.6633], ["O", 0.5928, 0.6819, 0.5748], ["Ga", 0.8968, 0.8961, 0.6356], ["Ga", 0.0899, 0.2884, 0.7491], ["N", 0.3851, 0.6573, 0.4089], ["O", 0.339, 0.0199, 0.9162], ["Ga", 0.1328, 0.7927, 0.2094], ["Y", 0.5298, 0.1821, 0.7187], ["Y", 0.2592, 0.5784, 0.0041], ["Y", 0.1734, 0.5982, 0.419], ["Y", 0.9683, 0.8634, 0.3909], ["Y", 0.5675, 0.3692, 0.9677], ["O", 0.1811, 0.8998, 0.457], ["O", 0.1578, 0.1767, 0.4179]]}, "structure_after_r2scan": {"lattice_angstrom": [[11.35, 0.037, 0.115], [0.037, 11.5, -0.068], [0.115, -0.068, 11.847]], "sites_fractional": [["O", 0.4452, 0.4749, 0.1766], ["Ga", 0.7089, 0.8563, 0.3528], ["Y", 0.9276, 0.7681, 0.9333], ["Y", 0.6152, 0.3871, 0.549], ["Ga", 0.8985, 0.389, 0.5984], ["Ga", 0.8867, 0.4756, 0.8744], ["O", 0.4846, 0.2561, 0.1176], ["O", 0.9775, 0.8645, 0.7829], ["O", 0.301, 0.0872, 0.0952], ["N", 0.2227, 0.6583, 0.6179], ["O", 0.6278, 0.1426, 0.9001], ["O", 0.8376, 0.9266, 0.0122], ["Y", 0.5803, 0.3568, 0.2672], ["Y", 0.2193, 0.0864, 0.2725], ["N", 0.0926, 0.7606, 0.0478], ["Y", 0.0415, 0.033, 0.8058], ["Ga", 0.8482, 0.3437, 0.1446], ["Y", 0.2812, 0.3353, 0.5133], ["Ga", 0.9918, 0.1442, 0.5565], ["Ga", 0.162, 0.8073, 0.5999], ["O", 0.8195, 0.7538, 0.4066], ["O", 0.7701, 0.4967, 0.6005], ["O", 0.1886, 0.4258, 0.3751], ["N", 0.3084, 0.8151, 0.1928], ["N", 0.62, 0.2335, 0.4188], ["Ga", 0.5711, 0.6408, 0.3997], ["Y", 0.0203, 0.3116, 0.3403], ["N", 0.9406, 0.4186, 0.0154], ["O", 0.7119, 0.7589, 0.9038], ["Y", 0.7222, 0.6608, 0.7292], ["N", 0.0623, 0.6919, 0.3058], ["O", 0.5923, 0.6459, 0.0773], ["Y", 0.0007, 0.5817, 0.1572], ["O", 0.15, 0.5278, 0.8592], ["O", 0.3755, 0.0469, 0.3828], ["Y", 0.4412, 0.6596, 0.2058], ["N", 0.5796, 0.7767, 0.2934], ["Y", 0.2421, 0.0508, 0.5552], ["Y", 0.3768, 0.8958, 0.7631], ["N", 0.757, 0.8426, 0.6916], ["O", 0.8371, 0.6639, 0.0832], ["Y", 0.7167, 0.9576, 0.8534], ["N", 0.8748, 0.2029, 0.2252], ["Y", 0.3239, 0.4299, 0.7964], ["Y", 0.0651, 0.5685, 0.6908], ["O", 0.8582, 0.0929, 0.8155], ["O", 0.3913, 0.2937, 0.3592], ["O", 0.5124, 0.7328, 0.7464], ["N", 0.6977, 0.4029, 0.1118], ["Y", 0.7695, 0.253, 0.8286], ["Y", 0.936, 0.0356, 0.1333], ["O", 0.4298, 0.446, 0.6192], ["O", 0.3339, 0.7964, 0.9166], ["O", 0.9103, 0.6206, 0.8069], ["O", 0.9138, 0.4582, 0.2721], ["O", 0.6535, 0.2682, 0.6921], ["Y", 0.8334, 0.5669, 0.4216], ["Y", 0.2861, 0.3733, 0.2148], ["O", 0.5459, 0.9874, 0.7409], ["Ga", 0.4736, 0.1667, 0.4278], ["Y", 0.3846, 0.8529, 0.3828], ["O", 0.0059, 0.7643, 0.5687], ["O", 0.1843, 0.3995, 0.6665], ["O", 0.717, 0.4952, 0.8907], ["Y", 0.4898, 0.096, 0.023], ["N", 0.8976, 0.2636, 0.4952], ["O", 0.9977, 0.5056, 0.5227], ["O", 0.1979, 0.9299, 0.699], ["O", 0.3915, 0.1789, 0.5808], ["O", 0.1471, 0.2413, 0.2078], ["O", 0.8123, 0.9375, 0.2531], ["Ga", 0.228, 0.1524, 0.9639], ["Y", 0.7032, 0.8187, 0.1079], ["Y", 0.5178, 0.7245, 0.9264], ["Y", 0.7815, 0.1249, 0.3976], ["O", 0.4102, 0.5524, 0.9227], ["N", 0.1789, 0.2892, 0.8955], ["O", 0.4423, 0.3076, 0.8685], ["Y", 0.2402, 0.9098, 0.0323], ["N", 0.9261, 0.9998, 0.5223], ["N", 0.6478, 0.498, 0.3847], ["O", 0.0793, 0.9547, 0.2355], ["O", 0.0984, 0.0456, 0.9829], ["N", 0.1786, 0.4958, 0.1048], ["Y", 0.6037, 0.8815, 0.592], ["Ga", 0.1068, 0.4034, 0.9916], ["Ga", 0.7278, 0.5491, 0.0501], ["Y", 0.4181, 0.645, 0.5981], ["N", 0.9376, 0.3701, 0.7541], ["O", 0.4041, 0.8655, 0.5731], ["O", 0.5649, 0.9134, 0.0151], ["O", 0.6559, 0.9771, 0.4438], ["N", 0.104, 0.1558, 0.6705], ["O", 0.6073, 0.689, 0.5477], ["Ga", 0.9025, 0.8798, 0.6353], ["Ga", 0.0908, 0.2942, 0.754], ["N", 0.3894, 0.6475, 0.4013], ["O", 0.3458, 0.061, 0.8786], ["Ga", 0.1442, 0.785, 0.2045], ["Y", 0.5009, 0.174, 0.749], ["Y", 0.2342, 0.632, 0.9794], ["Y", 0.1781, 0.6061, 0.4273], ["Y", 0.9846, 0.8596, 0.3919], ["Y", 0.5221, 0.4066, 0.009], ["O", 0.1907, 0.8846, 0.4564], ["O", 0.1518, 0.1742, 0.4378]]}, "run_times": ["r²SCAN and HSE06 on the channel's crystal in our DFT code (8 atoms): 8 s on 16 vCPUs (Intel Xeon).", "melt, quench and vibrations of the glass with PET-MAD, 6 runs (106 atoms): 894 to 1,851 s each on 4 vCPUs (AMD EPYC, Intel Xeon).", "r²SCAN relaxation of the glass in our DFT code, 6 runs (106 atoms): 203 to 1,067 s each on 16 vCPUs (Intel Xeon).", "levels of the glass in our DFT code, once with HSE06 and twice with dielectric-dependent PBE0, 6 runs (106 atoms): 398 to 721 s each on 16 vCPUs (Intel Xeon).", "melt and quench of the insulator on the channel with PET-MAD, 10 runs (280 atoms): 864 to 1,593 s each on 16 vCPUs (AMD EPYC, Intel Xeon).", "r²SCAN relaxation of the stack in our DFT code, 10 runs (376 atoms): 306 to 758 s each on 16 vCPUs (Intel Xeon)."]}